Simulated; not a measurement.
{"formula": "Ti5C4N", "space_group": "Immm", "property": "surface energy and work function", "of": {"face": "(0 1 0)", "termination": "Ti5C4N, with Ti5C4N at 2.15 Å beneath it as cut"}, "method": {"name": "r²SCAN on a slab", "program": "dft", "known_error": "In our r²SCAN tests, work functions were 0.2 eV too low on average and up to 0.7 (37 faces of 16 crystals), and five elements' mean surface energies within 21% of measurement; compounds' are untested."}, "notes": ["The surface stress is rough: in our test on one face of a metal, it went from 0.8 to 1.9 N/m with the mesh and the thickness.", "The cut breaks 43.1 Ti–Ti (3.04 to 3.05 Å), 17.2 Ti–C (2.15 Å) and 4.3 Ti–N (2.15 Å) bonds per nm², for the two new faces together.", "The slab is bare and stoichiometric. A learned potential (PET-OMat) chose its cut and starting positions, from which r²SCAN relaxed it. A reconstruction may have been missed, and no other thickness was tried."], "structure": {"cell": {"a": 3.045, "b": 4.307, "c": 15.236}, "sites": [["Ti", "2a", 0, 0, 0], ["Ti", "4i", 0, 0, 0.1999], ["Ti", "4i", 0, 0, 0.3991], ["C", "4j", 0.5, 0, 0.0992], ["C", "4j", 0.5, 0, 0.3014], ["N", "2d", 0.5, 0, 0.5]], "relaxed_in": "r²SCAN", "starting_structure": "a calculated one from the Alexandria database", "slab": {"atoms": 50, "thickness_A": 10.8, "surface_cell": {"a": 3.04, "b": 15.24, "gamma": 90.0}}}, "values": {"surface_energy_J_per_m2": 1.65, "work_function_eV": 4.0, "tensile_surface_stress_averaged_over_directions_N_per_m": 3.6, "outer_atoms_move_out_from_slab_middle_A": {"Ti": -0.1, "C": 0.02, "N": -0.03}}, "ground_state": {"method": "r²SCAN", "program": "dft", "energy_above_hull_meV_per_atom": 0, "magnetic_order": "none"}, "run_times": {"this_property": ["The learned potential PET-OMat, first guess at the structure, which DFT may not use (10 atoms): 9 s on 4 vCPUs (AMD EPYC).", "The learned potential PET-OMat, screening and relaxations of candidate slabs, 3 runs (at most 112 atoms): from 57 s (1 face) to 3.8 min (14 faces) on 16 vCPUs (AMD EPYC), summing to 5.8 min.", "r²SCAN relaxation in a fixed cell, 4 runs (cell with vacuum): from 27 s (40 atoms, 54 k-points, 5 steps) to 66 s (60 atoms, 30 k-points, 5 steps) on 16 vCPUs (AMD EPYC), summing to 3.0 min.", "r²SCAN single point, 8 runs: from 23 s (40 atoms, 117 k-points, cell with vacuum) to 81 s (60 atoms, 63 k-points, cell with vacuum) on 16 vCPUs (AMD EPYC), summing to 5.7 min.", "Together these used 3.9 vCPU-hours.", "These runs were for 4 cuts of its faces together."]}}